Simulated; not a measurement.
{"material": "amorphous Mg₀.₇Al₀.₃O₁.₁₅ on 4H-SiC", "family": "amorphous insulators on GaN and silicon carbide", "design": {"channel": "4H-SiC", "host": "Mg", "guest": "Al", "share": 0.3, "nitrogen": 0}, "what": "one periodic stack of amorphous Mg₀.₇Al₀.₃O₁.₁₅ and 4H-SiC(0001), with two interfaces", "formula": "Al16Mg38C120H24O74Si120", "method": "Quenched from the melt with the learned potential PET-MAD, and partly relaxed in r²SCAN with the channel's inner planes held. The barriers use this stack's line-up, HSE06 edges for the channel, and dielectric-dependent PBE0 edges for the vibrating glass. The channel is two mirrored halves, whose backs are capped with hydrogen and face each other across a gap.", "check_against_measurements": {"summary": "Barriers for holes were compared with 18 photoemission values from three groups, mostly of simple oxides on GaN. A change of insulator within one group's values was 0.63 eV off, against 1.03 eV for predicting no change, but among the metal oxides alone it was hardly better than predicting no change. Barriers for electrons failed the same check (1.6 eV off, no better than no change), and oxynitrides, the interface's own dipole and the other properties are unchecked.", "properties": {"barrier for holes": {"bar": "missed, with an error in a change of 0.63 eV, where 0.5 was allowed and predicting no change gives 1.03", "least_change_taken_as_resolved": "0.65 eV"}}, "failed": {"barrier for electrons": "an error in a change of 1.63 eV, against a bar of 0.50 and 1.60 for predicting no change"}}, "known_limit": "Against 12 measured cases on GaN and SiC, ten of this method's conduction edges were within about 0.8 eV, as often high as low. MgO's was about 3 eV too low, and that of an oxide of Al and Ti 1.5 eV too high. So a change in the barrier for electrons between insulators was no better than predicting none.", "caveats": ["By our own rule, a cell is partly crystallised if its cations' strongest Bragg peak is over half a perfect crystal's. Glassy ones have 0.15 to 0.4 of it, and some lie between.", "The hybrid's gaps of these glasses can miss those of real films by about 2 eV either way. Silica's is 9.9 eV against a measured 8.9 (Afanas'ev and Stesmans, 2000), and MgO's barriers on GaN are 2.3 eV for holes and 0.1 for electrons, against a measured 1.2 and 2.8 (Supardan and colleagues, 2019)."], "why_null": "On GaN, this method put the conduction edge about 3 eV too low for MgO, and 1.5 eV too high for an oxide of Al and Ti, so it gives no barrier for electrons for insulators like those.", "quench_ps": 13.8, "partly_crystallised": false, "strongest_bragg_peak_of_the_cations": 0.284, "barriers_ev": {"electrons": null, "holes": 2.663}, "r2scan_gap_at_one_k_point_ev": 3.005, "largest_force_left_ev_angstrom": 0.034, "structure_from_learned_potential": {"lattice_angstrom": [[9.228, 5.328, 0.0], [-9.228, 5.328, 0.0], [0.0, 0.0, 45.141]], "sites_fractional": [["Si", 0.0038, 0.5035, 0.6093], ["Si", 0.1757, 0.8394, 0.606], ["Si", 0.0037, 0.0012, 0.6069], ["Si", 0.1667, 0.3349, 0.6069], ["Si", 0.3418, 0.6728, 0.6082], ["Si", 0.3393, 0.1723, 0.6078], ["Si", 0.5007, 0.5007, 0.6057], ["Si", 0.6717, 0.8381, 0.6077], ["Si", 0.5061, 0.0074, 0.6067], ["Si", 0.6693, 0.3415, 0.6069], ["Si", 0.8437, 0.6738, 0.6059], ["Si", 0.8388, 0.1743, 0.6068], ["C", 0.1721, 0.6694, 0.5943], ["C", 0.3397, 0.0065, 0.5929], ["C", 0.1698, 0.1685, 0.5938], ["C", 0.3351, 0.503, 0.5932], ["C", 0.5063, 0.8392, 0.5935], ["C", 0.5021, 0.3364, 0.5924], ["C", 0.6716, 0.6704, 0.5939], ["C", 0.8375, 0.004, 0.5938], ["C", 0.6715, 0.174, 0.5932], ["C", 0.8385, 0.5051, 0.5935], ["C", 0.0069, 0.8382, 0.5923], ["C", 0.0035, 0.3387, 0.593], ["Si", 0.1674, 0.6665, 0.5519], ["Si", 0.3344, 0.0013, 0.5512], ["Si", 0.1671, 0.1668, 0.5515], ["Si", 0.3331, 0.5005, 0.5513], ["Si", 0.501, 0.8342, 0.5515], ["Si", 0.5, 0.3333, 0.5509], ["Si", 0.6674, 0.6673, 0.5514], ["Si", 0.8338, 0.0006, 0.5515], ["Si", 0.6674, 0.168, 0.5513], ["Si", 0.8344, 0.5007, 0.5514], ["Si", 0.0011, 0.8341, 0.5508], ["Si", 0.0005, 0.3346, 0.5514], ["C", 0.1667, 0.5, 0.5375], ["C", 0.3333, 0.8333, 0.5375], ["C", 0.1667, 1.0, 0.5375], ["C", 0.3333, 0.3333, 0.5375], ["C", 0.5, 0.6667, 0.5375], ["C", 0.5, 0.1667, 0.5375], ["C", 0.6667, 0.5, 0.5375], ["C", 0.8333, 0.8333, 0.5375], ["C", 0.6667, 1.0, 0.5375], ["C", 0.8333, 0.3333, 0.5375], ["C", 0.0, 0.6667, 0.5375], ["C", 0.0, 0.1667, 0.5375], ["Si", 0.1667, 0.5, 0.4955], ["Si", 0.3333, 0.8333, 0.4955], ["Si", 0.1667, 1.0, 0.4955], ["Si", 0.3333, 0.3333, 0.4955], ["Si", 0.5, 0.6667, 0.4955], ["Si", 0.5, 0.1667, 0.4955], ["Si", 0.6667, 0.5, 0.4955], ["Si", 0.8333, 0.8333, 0.4955], ["Si", 0.6667, 1.0, 0.4955], ["Si", 0.8333, 0.3333, 0.4955], ["Si", 0.0, 0.6667, 0.4955], ["Si", 0.0, 0.1667, 0.4955], ["C", 0.1667, 0.6667, 0.4816], ["C", 0.3333, 0.0, 0.4816], ["C", 0.1667, 0.1667, 0.4816], ["C", 0.3333, 0.5, 0.4816], ["C", 0.5, 0.8333, 0.4816], ["C", 0.5, 0.3333, 0.4816], ["C", 0.6667, 0.6667, 0.4816], ["C", 0.8333, 0.0, 0.4816], ["C", 0.6667, 0.1667, 0.4816], ["C", 0.8333, 0.5, 0.4816], ["C", 0.0, 0.8333, 0.4816], ["C", 0.0, 0.3333, 0.4816], ["Si", 0.1667, 0.6667, 0.4397], ["Si", 0.3333, 0.0, 0.4397], ["Si", 0.1667, 0.1667, 0.4397], ["Si", 0.3333, 0.5, 0.4397], ["Si", 0.5, 0.8333, 0.4397], ["Si", 0.5, 0.3333, 0.4397], ["Si", 0.6667, 0.6667, 0.4397], ["Si", 0.8333, 0.0, 0.4397], ["Si", 0.6667, 0.1667, 0.4397], ["Si", 0.8333, 0.5, 0.4397], ["Si", 0.0, 0.8333, 0.4397], ["Si", 0.0, 0.3333, 0.4397], ["C", 1.0, 0.5, 0.4259], ["C", 0.1667, 0.8333, 0.4259], ["C", 0.0, 0.0, 0.4259], ["C", 0.1667, 0.3333, 0.4259], ["C", 0.3333, 0.6667, 0.4259], ["C", 0.3333, 0.1667, 0.4259], ["C", 0.5, 0.5, 0.4259], ["C", 0.6667, 0.8333, 0.4259], ["C", 0.5, 1.0, 0.4259], ["C", 0.6667, 0.3333, 0.4259], ["C", 0.8333, 0.6667, 0.4259], ["C", 0.8333, 0.1667, 0.4259], ["Si", 1.0, 0.5, 0.384], ["Si", 0.1667, 0.8333, 0.384], ["Si", 0.0, 0.0, 0.384], ["Si", 0.1667, 0.3333, 0.384], ["Si", 0.3333, 0.6667, 0.384], ["Si", 0.3333, 0.1667, 0.384], ["Si", 0.5, 0.5, 0.384], ["Si", 0.6667, 0.8333, 0.384], ["Si", 0.5, 1.0, 0.384], ["Si", 0.6667, 0.3333, 0.384], ["Si", 0.8333, 0.6667, 0.384], ["Si", 0.8333, 0.1667, 0.384], ["C", 0.1667, 0.6667, 0.37], ["C", 0.3333, 0.0, 0.37], ["C", 0.1667, 0.1667, 0.37], ["C", 0.3333, 0.5, 0.37], ["C", 0.5, 0.8333, 0.37], ["C", 0.5, 0.3333, 0.37], ["C", 0.6667, 0.6667, 0.37], ["C", 0.8333, 0.0, 0.37], ["C", 0.6667, 0.1667, 0.37], ["C", 0.8333, 0.5, 0.37], ["C", 0.0, 0.8333, 0.37], ["C", 0.0, 0.3333, 0.37], ["H", 0.1667, 0.6667, 0.3463], ["H", 0.3333, 0.0, 0.3463], ["H", 0.1667, 0.1667, 0.3463], ["H", 0.3333, 0.5, 0.3463], ["H", 0.5, 0.8333, 0.3463], ["H", 0.5, 0.3333, 0.3463], ["H", 0.6667, 0.6667, 0.3463], ["H", 0.8333, 0.0, 0.3463], ["H", 0.6667, 0.1667, 0.3463], ["H", 0.8333, 0.5, 0.3463], ["H", 0.0, 0.8333, 0.3463], ["H", 0.0, 0.3333, 0.3463], ["Si", 0.9978, 0.5013, 0.0], ["Si", 0.1633, 0.8336, 0.9982], ["Si", 0.9927, 0.9991, 0.0], ["Si", 0.1622, 0.3306, 0.0004], ["Si", 0.3312, 0.6661, 0.0001], ["Si", 0.3302, 0.1672, 0.9988], ["Si", 0.4962, 0.5001, 0.0001], ["Si", 0.6614, 0.8353, 0.0007], ["Si", 0.4959, 0.0007, 0.9999], ["Si", 0.6658, 0.3378, 0.9995], ["Si", 0.8321, 0.6725, 0.0004], ["Si", 0.8277, 0.1711, 0.0012], ["C", 0.165, 0.6681, 0.013], ["C", 0.3291, 0.0004, 0.0131], ["C", 0.1629, 0.1651, 0.0134], ["C", 0.3297, 0.4984, 0.0139], ["C", 0.4958, 0.8336, 0.0141], ["C", 0.4974, 0.3342, 0.0131], ["C", 0.6629, 0.6679, 0.0137], ["C", 0.828, 0.0021, 0.0142], ["C", 0.6618, 0.1693, 0.0141], ["C", 0.8324, 0.5041, 0.0137], ["C", 0.999, 0.8357, 0.0137], ["C", 0.9982, 0.3348, 0.0142], ["Si", 0.1664, 0.6672, 0.0554], ["Si", 0.3323, 0.0, 0.0553], ["Si", 0.1661, 0.1661, 0.0556], ["Si", 0.3327, 0.4996, 0.0559], ["Si", 0.4993, 0.8334, 0.0559], ["Si", 0.4996, 0.3333, 0.0555], ["Si", 0.666, 0.6667, 0.0558], ["Si", 0.8324, 0.0004, 0.056], ["Si", 0.6657, 0.1672, 0.0559], ["Si", 0.8333, 0.5008, 0.0557], ["Si", 0.0003, 0.8339, 0.0556], ["Si", 0.9999, 0.3337, 0.056], ["C", 0.1667, 0.5, 0.0696], ["C", 0.3333, 0.8333, 0.0696], ["C", 0.1667, 1.0, 0.0696], ["C", 0.3333, 0.3333, 0.0696], ["C", 0.5, 0.6667, 0.0696], ["C", 0.5, 0.1667, 0.0696], ["C", 0.6667, 0.5, 0.0696], ["C", 0.8333, 0.8333, 0.0696], ["C", 0.6667, 1.0, 0.0696], ["C", 0.8333, 0.3333, 0.0696], ["C", 0.0, 0.6667, 0.0696], ["C", 0.0, 0.1667, 0.0696], ["Si", 0.1667, 0.5, 0.1116], ["Si", 0.3333, 0.8333, 0.1116], ["Si", 0.1667, 1.0, 0.1116], ["Si", 0.3333, 0.3333, 0.1116], ["Si", 0.5, 0.6667, 0.1116], ["Si", 0.5, 0.1667, 0.1116], ["Si", 0.6667, 0.5, 0.1116], ["Si", 0.8333, 0.8333, 0.1116], ["Si", 0.6667, 1.0, 0.1116], ["Si", 0.8333, 0.3333, 0.1116], ["Si", 0.0, 0.6667, 0.1116], ["Si", 0.0, 0.1667, 0.1116], ["C", 0.1667, 0.6667, 0.1255], ["C", 0.3333, 0.0, 0.1255], ["C", 0.1667, 0.1667, 0.1255], ["C", 0.3333, 0.5, 0.1255], ["C", 0.5, 0.8333, 0.1255], ["C", 0.5, 0.3333, 0.1255], ["C", 0.6667, 0.6667, 0.1255], ["C", 0.8333, 0.0, 0.1255], ["C", 0.6667, 0.1667, 0.1255], ["C", 0.8333, 0.5, 0.1255], ["C", 0.0, 0.8333, 0.1255], ["C", 0.0, 0.3333, 0.1255], ["Si", 0.1667, 0.6667, 0.1673], ["Si", 0.3333, 0.0, 0.1673], ["Si", 0.1667, 0.1667, 0.1673], ["Si", 0.3333, 0.5, 0.1673], ["Si", 0.5, 0.8333, 0.1673], ["Si", 0.5, 0.3333, 0.1673], ["Si", 0.6667, 0.6667, 0.1673], ["Si", 0.8333, 0.0, 0.1673], ["Si", 0.6667, 0.1667, 0.1673], ["Si", 0.8333, 0.5, 0.1673], ["Si", 0.0, 0.8333, 0.1673], ["Si", 0.0, 0.3333, 0.1673], ["C", 1.0, 0.5, 0.1812], ["C", 0.1667, 0.8333, 0.1812], ["C", 0.0, 0.0, 0.1812], ["C", 0.1667, 0.3333, 0.1812], ["C", 0.3333, 0.6667, 0.1812], ["C", 0.3333, 0.1667, 0.1812], ["C", 0.5, 0.5, 0.1812], ["C", 0.6667, 0.8333, 0.1812], ["C", 0.5, 1.0, 0.1812], ["C", 0.6667, 0.3333, 0.1812], ["C", 0.8333, 0.6667, 0.1812], ["C", 0.8333, 0.1667, 0.1812], ["Si", 1.0, 0.5, 0.2231], ["Si", 0.1667, 0.8333, 0.2231], ["Si", 0.0, 0.0, 0.2231], ["Si", 0.1667, 0.3333, 0.2231], ["Si", 0.3333, 0.6667, 0.2231], ["Si", 0.3333, 0.1667, 0.2231], ["Si", 0.5, 0.5, 0.2231], ["Si", 0.6667, 0.8333, 0.2231], ["Si", 0.5, 1.0, 0.2231], ["Si", 0.6667, 0.3333, 0.2231], ["Si", 0.8333, 0.6667, 0.2231], ["Si", 0.8333, 0.1667, 0.2231], ["C", 0.1667, 0.6667, 0.2371], ["C", 0.3333, 0.0, 0.2371], ["C", 0.1667, 0.1667, 0.2371], ["C", 0.3333, 0.5, 0.2371], ["C", 0.5, 0.8333, 0.2371], ["C", 0.5, 0.3333, 0.2371], ["C", 0.6667, 0.6667, 0.2371], ["C", 0.8333, 0.0, 0.2371], ["C", 0.6667, 0.1667, 0.2371], ["C", 0.8333, 0.5, 0.2371], ["C", 0.0, 0.8333, 0.2371], ["C", 0.0, 0.3333, 0.2371], ["H", 0.1667, 0.6667, 0.2608], ["H", 0.3333, 0.0, 0.2608], ["H", 0.1667, 0.1667, 0.2608], ["H", 0.3333, 0.5, 0.2608], ["H", 0.5, 0.8333, 0.2608], ["H", 0.5, 0.3333, 0.2608], ["H", 0.6667, 0.6667, 0.2608], ["H", 0.8333, 0.0, 0.2608], ["H", 0.6667, 0.1667, 0.2608], ["H", 0.8333, 0.5, 0.2608], ["H", 0.0, 0.8333, 0.2608], ["H", 0.0, 0.3333, 0.2608], ["O", 0.6414, 0.6765, 0.922], ["Mg", 0.9998, 0.7112, 0.9329], ["Mg", 0.6748, 0.6585, 0.6596], ["Mg", 0.8355, 0.1817, 0.8927], ["Mg", 0.4457, 0.9972, 0.8189], ["Al", 0.3466, 0.8246, 0.8901], ["Al", 0.6759, 0.2835, 0.7177], ["O", 0.8781, 0.7029, 0.8284], ["O", 0.001, 0.7176, 0.693], ["Mg", 0.8792, 0.8995, 0.768], ["Mg", 0.9699, 0.4888, 0.8872], ["O", 0.4782, 0.8048, 0.9114], ["O", 0.3351, 0.6527, 0.9637], ["O", 0.9838, 0.3437, 0.9163], ["O", 0.319, 0.2698, 0.8961], ["Al", 0.0875, 0.8626, 0.7202], ["Al", 0.0361, 0.8453, 0.6621], ["Mg", 0.7883, 0.1552, 0.7777], ["O", 0.8461, 0.0498, 0.7508], ["O", 0.3309, 0.1702, 0.9622], ["Mg", 0.5423, 0.2359, 0.7718], ["O", 0.3239, 0.5009, 0.9171], ["O", 0.4274, 0.5642, 0.8614], ["Mg", 0.4027, 0.9174, 0.7397], ["O", 0.8243, 0.343, 0.6934], ["O", 0.0148, 0.1711, 0.693], ["Mg", 0.895, 0.938, 0.8846], ["O", 0.1962, 0.5083, 0.6965], ["O", 0.4211, 0.3178, 0.7971], ["O", 0.934, 0.9812, 0.8097], ["Mg", 0.2742, 0.0939, 0.8744], ["O", 1.0, 0.9862, 0.6442], ["O", 0.0377, 0.528, 0.8358], ["Al", 0.4774, 0.6567, 0.9405], ["Al", 0.5076, 0.3505, 0.6711], ["O", 0.824, 0.1848, 0.9648], ["O", 0.6822, 0.3118, 0.8076], ["O", 0.1661, 0.882, 0.8187], ["O", 0.0642, 0.9613, 0.7491], ["O", 0.1545, 0.9878, 0.6895], ["Mg", 0.6789, 0.1833, 0.6647], ["Mg", 0.7724, 0.211, 0.8327], ["Mg", 0.4133, 0.6629, 0.8278], ["O", 0.9421, 0.837, 0.9136], ["Al", 0.3005, 0.413, 0.8809], ["O", 0.1576, 0.321, 0.9633], ["O", 0.1611, 0.3301, 0.6429], ["O", 0.3555, 0.3555, 0.6889], ["Mg", 0.5824, 0.208, 0.8849], ["Mg", 0.1581, 0.4887, 0.941], ["Al", 0.5322, 0.3197, 0.8257], ["O", 0.539, 0.8526, 0.7458], ["O", 0.3668, 0.8709, 0.6957], ["O", 0.6343, 0.4816, 0.8441], ["O", 0.181, 0.8543, 0.642], ["Mg", 0.3533, 0.0194, 0.6718], ["O", 0.8463, 0.5067, 0.9185], ["O", 0.4993, 0.497, 0.6423], ["Mg", 0.8481, 0.5197, 0.6721], ["Mg", 0.3184, 0.4946, 0.6636], ["Mg", 0.0078, 0.3497, 0.6758], ["O", 0.2719, 0.501, 0.803], ["O", 0.1849, 0.7991, 0.7409], ["Mg", 0.1895, 0.6856, 0.7023], ["O", 0.4918, 0.9967, 0.964], ["O", 0.6781, 0.8354, 0.6449], ["O", 0.7287, 0.8004, 0.8603], ["Mg", 0.3271, 0.3282, 0.9395], ["O", 0.7908, 0.3288, 0.8658], ["Al", 0.011, 0.8879, 0.8287], ["Mg", 0.6883, 0.528, 0.9395], ["Mg", 0.0427, 0.1342, 0.734], ["Al", 0.1076, 0.4192, 0.8229], ["O", 0.6821, 0.3564, 0.9633], ["O", 0.3617, 0.9966, 0.8994], ["O", 0.5097, 0.015, 0.643], ["O", 0.8627, 0.693, 0.6432], ["O", 0.6544, 0.8329, 0.9637], ["O", 0.0733, 0.0271, 0.8571], ["Mg", 0.9748, 0.164, 0.9439], ["Mg", 0.5044, 0.8584, 0.6686], ["O", 0.8326, 0.6913, 0.9639], ["Mg", 0.161, 0.7295, 0.8446], ["O", 0.995, 0.4937, 0.9636], ["O", 0.6452, 0.3822, 0.7436], ["O", 0.6848, 0.9993, 0.6909], ["O", 0.4478, 0.5211, 0.7511], ["Al", 0.824, 0.3464, 0.9402], ["O", 0.6857, 0.1854, 0.9173], ["O", 0.605, 0.7221, 0.8092], ["O", 0.7463, 0.7317, 0.7486], ["O", 0.6621, 0.3495, 0.6431], ["O", 0.1463, 0.3258, 0.853], ["O", 0.1879, 0.2929, 0.7555], ["O", 0.6643, 0.1471, 0.7426], ["O", 0.4922, 0.5008, 0.9629], ["Al", 0.819, 0.8432, 0.9401], ["O", 0.9589, 0.2551, 0.8097], ["O", 0.163, 0.8332, 0.9616], ["O", 0.4548, 0.1619, 0.8482], ["O", 0.1554, 0.6924, 0.8904], ["O", 0.967, 0.9936, 0.9641], ["O", 0.3492, 0.1826, 0.6445], ["O", 0.4022, 0.0294, 0.777], ["Al", 0.0106, 0.1451, 0.8368], ["Mg", 0.64, 0.9992, 0.9379], ["Mg", 0.8528, 0.0315, 0.6674], ["Mg", 0.8257, 0.4892, 0.8322], ["Al", 0.6931, 0.6602, 0.835], ["Mg", 0.334, 0.0038, 0.9435], ["O", 0.3762, 0.8173, 0.8486], ["Al", 0.6876, 0.999, 0.7293], ["Mg", 0.5717, 0.7149, 0.7652], ["O", 0.5283, 0.2061, 0.6908], ["Mg", 0.6363, 0.5451, 0.7313], ["Mg", 0.7252, 0.9246, 0.8279], ["O", 0.8219, 0.0079, 0.9178], ["O", 0.3651, 0.679, 0.6441], ["O", 0.8399, 0.1778, 0.6429], ["Al", 0.3318, 0.3997, 0.7789], ["Mg", 0.1959, 0.9236, 0.7756], ["O", 0.661, 0.5177, 0.6881], ["Mg", 0.2857, 0.4249, 0.7222], ["Mg", 0.1793, 0.1786, 0.6709], ["O", 0.9939, 0.4975, 0.6452], ["O", 0.6491, 0.0368, 0.8106], ["Mg", 0.5677, 0.716, 0.8866], ["O", 0.8498, 0.0891, 0.8572]]}, "structure_after_r2scan": {"lattice_angstrom": [[9.228, 5.328, 0.0], [-9.228, 5.328, 0.0], [0.0, 0.0, 45.141]], "sites_fractional": [["Si", 0.0039, 0.5001, 0.6093], ["Si", 0.1756, 0.8362, 0.606], ["Si", 0.004, 0.9979, 0.607], ["Si", 0.1666, 0.3317, 0.607], ["Si", 0.3411, 0.669, 0.6084], ["Si", 0.3397, 0.1689, 0.6078], ["Si", 0.5008, 0.4975, 0.6058], ["Si", 0.6714, 0.8343, 0.6078], ["Si", 0.5057, 0.0035, 0.6067], ["Si", 0.6693, 0.3379, 0.6068], ["Si", 0.8439, 0.6706, 0.606], ["Si", 0.8391, 0.1706, 0.6068], ["C", 0.1719, 0.6668, 0.5944], ["C", 0.3395, 0.0033, 0.5929], ["C", 0.1701, 0.1657, 0.594], ["C", 0.3351, 0.5, 0.5933], ["C", 0.5058, 0.8358, 0.5936], ["C", 0.5023, 0.3336, 0.5924], ["C", 0.6716, 0.6673, 0.5939], ["C", 0.8377, 0.0008, 0.5939], ["C", 0.6716, 0.1707, 0.5933], ["C", 0.8385, 0.5022, 0.5935], ["C", 0.0068, 0.8353, 0.5923], ["C", 0.0035, 0.3355, 0.593], ["Si", 0.1675, 0.666, 0.552], ["Si", 0.3345, 0.0008, 0.5513], ["Si", 0.1672, 0.1662, 0.5517], ["Si", 0.333, 0.4999, 0.5515], ["Si", 0.5009, 0.8336, 0.5516], ["Si", 0.5, 0.3329, 0.5511], ["Si", 0.6674, 0.6667, 0.5515], ["Si", 0.8339, 0.0001, 0.5516], ["Si", 0.6675, 0.1675, 0.5515], ["Si", 0.8344, 0.5002, 0.5516], ["Si", 0.0012, 0.8337, 0.5509], ["Si", 0.0005, 0.3341, 0.5515], ["C", 0.1667, 0.5, 0.5375], ["C", 0.3333, 0.8333, 0.5375], ["C", 0.1667, 1.0, 0.5375], ["C", 0.3333, 0.3333, 0.5375], ["C", 0.5, 0.6667, 0.5375], ["C", 0.5, 0.1667, 0.5375], ["C", 0.6667, 0.5, 0.5375], ["C", 0.8333, 0.8333, 0.5375], ["C", 0.6667, 1.0, 0.5375], ["C", 0.8333, 0.3333, 0.5375], ["C", 0.0, 0.6667, 0.5375], ["C", 0.0, 0.1667, 0.5375], ["Si", 0.1667, 0.5, 0.4955], ["Si", 0.3333, 0.8333, 0.4955], ["Si", 0.1667, 1.0, 0.4955], ["Si", 0.3333, 0.3333, 0.4955], ["Si", 0.5, 0.6667, 0.4955], ["Si", 0.5, 0.1667, 0.4955], ["Si", 0.6667, 0.5, 0.4955], ["Si", 0.8333, 0.8333, 0.4955], ["Si", 0.6667, 1.0, 0.4955], ["Si", 0.8333, 0.3333, 0.4955], ["Si", 0.0, 0.6667, 0.4955], ["Si", 0.0, 0.1667, 0.4955], ["C", 0.1667, 0.6667, 0.4816], ["C", 0.3333, 0.0, 0.4816], ["C", 0.1667, 0.1667, 0.4816], ["C", 0.3333, 0.5, 0.4816], ["C", 0.5, 0.8333, 0.4816], ["C", 0.5, 0.3333, 0.4816], ["C", 0.6667, 0.6667, 0.4816], ["C", 0.8333, 0.0, 0.4816], ["C", 0.6667, 0.1667, 0.4816], ["C", 0.8333, 0.5, 0.4816], ["C", 0.0, 0.8333, 0.4816], ["C", 0.0, 0.3333, 0.4816], ["Si", 0.1667, 0.6667, 0.4397], ["Si", 0.3333, 0.0, 0.4397], ["Si", 0.1667, 0.1667, 0.4397], ["Si", 0.3333, 0.5, 0.4397], ["Si", 0.5, 0.8333, 0.4397], ["Si", 0.5, 0.3333, 0.4397], ["Si", 0.6667, 0.6667, 0.4397], ["Si", 0.8333, 0.0, 0.4397], ["Si", 0.6667, 0.1667, 0.4397], ["Si", 0.8333, 0.5, 0.4397], ["Si", 0.0, 0.8333, 0.4397], ["Si", 0.0, 0.3333, 0.4397], ["C", 1.0, 0.5, 0.4259], ["C", 0.1667, 0.8333, 0.4259], ["C", 0.0, 0.0, 0.4259], ["C", 0.1667, 0.3333, 0.4259], ["C", 0.3333, 0.6667, 0.4259], ["C", 0.3333, 0.1667, 0.4259], ["C", 0.5, 0.5, 0.4259], ["C", 0.6667, 0.8333, 0.4259], ["C", 0.5, 1.0, 0.4259], ["C", 0.6667, 0.3333, 0.4259], ["C", 0.8333, 0.6667, 0.4259], ["C", 0.8333, 0.1667, 0.4259], ["Si", 1.0, 0.5, 0.384], ["Si", 0.1667, 0.8333, 0.384], ["Si", 0.0, 0.0, 0.384], ["Si", 0.1667, 0.3333, 0.384], ["Si", 0.3333, 0.6667, 0.384], ["Si", 0.3333, 0.1667, 0.384], ["Si", 0.5, 0.5, 0.384], ["Si", 0.6667, 0.8333, 0.384], ["Si", 0.5, 1.0, 0.384], ["Si", 0.6667, 0.3333, 0.384], ["Si", 0.8333, 0.6667, 0.384], ["Si", 0.8333, 0.1667, 0.384], ["C", 0.1667, 0.6667, 0.37], ["C", 0.3333, 0.0, 0.37], ["C", 0.1667, 0.1667, 0.37], ["C", 0.3333, 0.5, 0.37], ["C", 0.5, 0.8333, 0.37], ["C", 0.5, 0.3333, 0.37], ["C", 0.6667, 0.6667, 0.37], ["C", 0.8333, 0.0, 0.37], ["C", 0.6667, 0.1667, 0.37], ["C", 0.8333, 0.5, 0.37], ["C", 0.0, 0.8333, 0.37], ["C", 0.0, 0.3333, 0.37], ["H", 0.1667, 0.6667, 0.3463], ["H", 0.3333, 0.0, 0.3463], ["H", 0.1667, 0.1667, 0.3463], ["H", 0.3333, 0.5, 0.3463], ["H", 0.5, 0.8333, 0.3463], ["H", 0.5, 0.3333, 0.3463], ["H", 0.6667, 0.6667, 0.3463], ["H", 0.8333, 0.0, 0.3463], ["H", 0.6667, 0.1667, 0.3463], ["H", 0.8333, 0.5, 0.3463], ["H", 0.0, 0.8333, 0.3463], ["H", 0.0, 0.3333, 0.3463], ["Si", 0.9953, 0.4989, 0.9994], ["Si", 0.1614, 0.8303, 0.9987], ["Si", 0.9909, 0.9956, 0.0001], ["Si", 0.1607, 0.3273, 0.0004], ["Si", 0.3294, 0.6626, 0.9998], ["Si", 0.3284, 0.1631, 0.9989], ["Si", 0.4941, 0.4965, 0.0004], ["Si", 0.6599, 0.832, 0.0006], ["Si", 0.4941, 0.9974, 0.9996], ["Si", 0.6635, 0.3336, 0.9999], ["Si", 0.8299, 0.6682, 0.0008], ["Si", 0.8251, 0.1674, 0.0011], ["C", 0.1632, 0.6644, 0.0129], ["C", 0.3279, 0.9973, 0.0133], ["C", 0.1613, 0.162, 0.0135], ["C", 0.3279, 0.4956, 0.014], ["C", 0.4943, 0.8307, 0.0139], ["C", 0.4957, 0.3311, 0.0133], ["C", 0.6613, 0.665, 0.0139], ["C", 0.8266, 0.9996, 0.0141], ["C", 0.6598, 0.1658, 0.0142], ["C", 0.8306, 0.5006, 0.0138], ["C", 0.9969, 0.8325, 0.0139], ["C", 0.9962, 0.3324, 0.0137], ["Si", 0.1661, 0.6663, 0.0553], ["Si", 0.3322, 0.9995, 0.0553], ["Si", 0.1658, 0.1655, 0.0555], ["Si", 0.3323, 0.499, 0.0558], ["Si", 0.4989, 0.8328, 0.0557], ["Si", 0.4993, 0.3327, 0.0554], ["Si", 0.6656, 0.6662, 0.0558], ["Si", 0.832, 0.9999, 0.0558], ["Si", 0.6652, 0.1664, 0.0558], ["Si", 0.8332, 0.5002, 0.0557], ["Si", 1.0, 0.8334, 0.0557], ["Si", 0.9996, 0.3334, 0.0557], ["C", 0.1667, 0.5, 0.0696], ["C", 0.3333, 0.8333, 0.0696], ["C", 0.1667, 1.0, 0.0696], ["C", 0.3333, 0.3333, 0.0696], ["C", 0.5, 0.6667, 0.0696], ["C", 0.5, 0.1667, 0.0696], ["C", 0.6667, 0.5, 0.0696], ["C", 0.8333, 0.8333, 0.0696], ["C", 0.6667, 1.0, 0.0696], ["C", 0.8333, 0.3333, 0.0696], ["C", 0.0, 0.6667, 0.0696], ["C", 0.0, 0.1667, 0.0696], ["Si", 0.1667, 0.5, 0.1116], ["Si", 0.3333, 0.8333, 0.1116], ["Si", 0.1667, 1.0, 0.1116], ["Si", 0.3333, 0.3333, 0.1116], ["Si", 0.5, 0.6667, 0.1116], ["Si", 0.5, 0.1667, 0.1116], ["Si", 0.6667, 0.5, 0.1116], ["Si", 0.8333, 0.8333, 0.1116], ["Si", 0.6667, 1.0, 0.1116], ["Si", 0.8333, 0.3333, 0.1116], ["Si", 0.0, 0.6667, 0.1116], ["Si", 0.0, 0.1667, 0.1116], ["C", 0.1667, 0.6667, 0.1255], ["C", 0.3333, 0.0, 0.1255], ["C", 0.1667, 0.1667, 0.1255], ["C", 0.3333, 0.5, 0.1255], ["C", 0.5, 0.8333, 0.1255], ["C", 0.5, 0.3333, 0.1255], ["C", 0.6667, 0.6667, 0.1255], ["C", 0.8333, 0.0, 0.1255], ["C", 0.6667, 0.1667, 0.1255], ["C", 0.8333, 0.5, 0.1255], ["C", 0.0, 0.8333, 0.1255], ["C", 0.0, 0.3333, 0.1255], ["Si", 0.1667, 0.6667, 0.1673], ["Si", 0.3333, 0.0, 0.1673], ["Si", 0.1667, 0.1667, 0.1673], ["Si", 0.3333, 0.5, 0.1673], ["Si", 0.5, 0.8333, 0.1673], ["Si", 0.5, 0.3333, 0.1673], ["Si", 0.6667, 0.6667, 0.1673], ["Si", 0.8333, 0.0, 0.1673], ["Si", 0.6667, 0.1667, 0.1673], ["Si", 0.8333, 0.5, 0.1673], ["Si", 0.0, 0.8333, 0.1673], ["Si", 0.0, 0.3333, 0.1673], ["C", 1.0, 0.5, 0.1812], ["C", 0.1667, 0.8333, 0.1812], ["C", 0.0, 0.0, 0.1812], ["C", 0.1667, 0.3333, 0.1812], ["C", 0.3333, 0.6667, 0.1812], ["C", 0.3333, 0.1667, 0.1812], ["C", 0.5, 0.5, 0.1812], ["C", 0.6667, 0.8333, 0.1812], ["C", 0.5, 1.0, 0.1812], ["C", 0.6667, 0.3333, 0.1812], ["C", 0.8333, 0.6667, 0.1812], ["C", 0.8333, 0.1667, 0.1812], ["Si", 1.0, 0.5, 0.2231], ["Si", 0.1667, 0.8333, 0.2231], ["Si", 0.0, 0.0, 0.2231], ["Si", 0.1667, 0.3333, 0.2231], ["Si", 0.3333, 0.6667, 0.2231], ["Si", 0.3333, 0.1667, 0.2231], ["Si", 0.5, 0.5, 0.2231], ["Si", 0.6667, 0.8333, 0.2231], ["Si", 0.5, 1.0, 0.2231], ["Si", 0.6667, 0.3333, 0.2231], ["Si", 0.8333, 0.6667, 0.2231], ["Si", 0.8333, 0.1667, 0.2231], ["C", 0.1667, 0.6667, 0.2371], ["C", 0.3333, 0.0, 0.2371], ["C", 0.1667, 0.1667, 0.2371], ["C", 0.3333, 0.5, 0.2371], ["C", 0.5, 0.8333, 0.2371], ["C", 0.5, 0.3333, 0.2371], ["C", 0.6667, 0.6667, 0.2371], ["C", 0.8333, 0.0, 0.2371], ["C", 0.6667, 0.1667, 0.2371], ["C", 0.8333, 0.5, 0.2371], ["C", 0.0, 0.8333, 0.2371], ["C", 0.0, 0.3333, 0.2371], ["H", 0.1667, 0.6667, 0.2608], ["H", 0.3333, 0.0, 0.2608], ["H", 0.1667, 0.1667, 0.2608], ["H", 0.3333, 0.5, 0.2608], ["H", 0.5, 0.8333, 0.2608], ["H", 0.5, 0.3333, 0.2608], ["H", 0.6667, 0.6667, 0.2608], ["H", 0.8333, 0.0, 0.2608], ["H", 0.6667, 0.1667, 0.2608], ["H", 0.8333, 0.5, 0.2608], ["H", 0.0, 0.8333, 0.2608], ["H", 0.0, 0.3333, 0.2608], ["O", 0.6394, 0.6681, 0.9225], ["Mg", 0.9933, 0.7023, 0.9354], ["Mg", 0.6754, 0.6528, 0.6598], ["Mg", 0.8342, 0.1708, 0.8921], ["Mg", 0.4556, 0.9833, 0.8202], ["Al", 0.3416, 0.8052, 0.8902], ["Al", 0.6787, 0.2705, 0.7177], ["O", 0.8831, 0.6853, 0.8299], ["O", 0.0035, 0.7091, 0.6929], ["Mg", 0.8853, 0.8859, 0.7684], ["Mg", 0.9759, 0.4771, 0.8889], ["O", 0.4775, 0.7934, 0.9117], ["O", 0.3321, 0.6458, 0.9634], ["O", 0.9792, 0.3313, 0.9175], ["O", 0.331, 0.2621, 0.8967], ["Al", 0.0919, 0.8517, 0.7205], ["Al", 0.0366, 0.8387, 0.6625], ["Mg", 0.7927, 0.1396, 0.7781], ["O", 0.8495, 0.0345, 0.7509], ["O", 0.3276, 0.1627, 0.9625], ["Mg", 0.5507, 0.2185, 0.7715], ["O", 0.3213, 0.4898, 0.9166], ["O", 0.4436, 0.5484, 0.8616], ["Mg", 0.4058, 0.9005, 0.7399], ["O", 0.8259, 0.3343, 0.6932], ["O", 0.0163, 0.1632, 0.6932], ["Mg", 0.9006, 0.9294, 0.8851], ["O", 0.1987, 0.4984, 0.697], ["O", 0.4364, 0.3057, 0.7972], ["O", 0.9384, 0.9633, 0.8105], ["Mg", 0.2935, 0.0855, 0.8751], ["O", 0.0021, 0.9819, 0.6443], ["O", 0.0563, 0.5231, 0.8278], ["Al", 0.4744, 0.649, 0.9403], ["Al", 0.5088, 0.3424, 0.6709], ["O", 0.8183, 0.1791, 0.9646], ["O", 0.6945, 0.2965, 0.807], ["O", 0.1708, 0.868, 0.819], ["O", 0.0698, 0.9491, 0.7497], ["O", 0.1549, 0.9795, 0.6901], ["Mg", 0.6797, 0.1776, 0.6642], ["Mg", 0.7789, 0.1923, 0.833], ["Mg", 0.4205, 0.6422, 0.8278], ["O", 0.9379, 0.8255, 0.9149], ["Al", 0.3077, 0.4006, 0.8805], ["O", 0.1547, 0.3157, 0.9634], ["O", 0.1611, 0.3252, 0.6431], ["O", 0.3565, 0.3461, 0.6887], ["Mg", 0.6535, 0.3054, 0.8843], ["Mg", 0.1567, 0.4819, 0.9406], ["Al", 0.5452, 0.3029, 0.8256], ["O", 0.5434, 0.8367, 0.7457], ["O", 0.3688, 0.8624, 0.6955], ["O", 0.6481, 0.4566, 0.8479], ["O", 0.181, 0.8504, 0.6421], ["Mg", 0.3543, 0.0114, 0.6716], ["O", 0.8198, 0.4795, 0.9155], ["O", 0.4998, 0.492, 0.6424], ["Mg", 0.8481, 0.5113, 0.6716], ["Mg", 0.3202, 0.4877, 0.6638], ["Mg", 0.0099, 0.3416, 0.6754], ["O", 0.2853, 0.4813, 0.8025], ["O", 0.1878, 0.7858, 0.741], ["Mg", 0.1917, 0.6758, 0.7015], ["O", 0.4892, 0.9931, 0.9638], ["O", 0.6775, 0.8297, 0.6448], ["O", 0.7354, 0.7842, 0.8614], ["Mg", 0.3251, 0.3196, 0.9397], ["O", 0.8269, 0.3329, 0.8632], ["Al", 0.016, 0.872, 0.8299], ["Mg", 0.68, 0.5184, 0.9406], ["Mg", 0.0471, 0.1204, 0.7338], ["Al", 0.1172, 0.4026, 0.8207], ["O", 0.6786, 0.349, 0.9636], ["O", 0.3276, 0.9561, 0.9006], ["O", 0.5102, 0.0093, 0.643], ["O", 0.8634, 0.688, 0.6434], ["O", 0.6524, 0.8272, 0.9636], ["O", 0.081, 0.015, 0.8576], ["Mg", 0.9699, 0.1572, 0.9441], ["Mg", 0.5064, 0.8521, 0.668], ["O", 0.8286, 0.6807, 0.9643], ["Mg", 0.1688, 0.7127, 0.843], ["O", 0.9896, 0.4932, 0.9625], ["O", 0.6512, 0.3695, 0.7438], ["O", 0.6861, 0.9893, 0.6911], ["O", 0.4548, 0.5064, 0.7506], ["Al", 0.8137, 0.3306, 0.9403], ["O", 0.6822, 0.1826, 0.9147], ["O", 0.6135, 0.6993, 0.8102], ["O", 0.7526, 0.7187, 0.7487], ["O", 0.6621, 0.3441, 0.6432], ["O", 0.1536, 0.3143, 0.8528], ["O", 0.1969, 0.2759, 0.7553], ["O", 0.6677, 0.1335, 0.7427], ["O", 0.4885, 0.4945, 0.9632], ["Al", 0.8146, 0.836, 0.9403], ["O", 0.9663, 0.2353, 0.8096], ["O", 0.1588, 0.8273, 0.9625], ["O", 0.4748, 0.1525, 0.8495], ["O", 0.1553, 0.6615, 0.8886], ["O", 0.9637, 0.9877, 0.9642], ["O", 0.3504, 0.1769, 0.6445], ["O", 0.4085, 0.0123, 0.7779], ["Al", 0.0171, 0.1304, 0.8372], ["Mg", 0.631, 0.9917, 0.9363], ["Mg", 0.8539, 0.0251, 0.6674], ["Mg", 0.8494, 0.4791, 0.8282], ["Al", 0.6969, 0.6369, 0.8379], ["Mg", 0.3271, 0.9941, 0.943], ["O", 0.3824, 0.7991, 0.849], ["Al", 0.6911, 0.9849, 0.7294], ["Mg", 0.5779, 0.6993, 0.7656], ["O", 0.5303, 0.198, 0.6908], ["Mg", 0.6422, 0.5319, 0.7313], ["Mg", 0.733, 0.9047, 0.828], ["O", 0.8184, 0.999, 0.9178], ["O", 0.3634, 0.6722, 0.6443], ["O", 0.8405, 0.1716, 0.643], ["Al", 0.3434, 0.3822, 0.7784], ["Mg", 0.2016, 0.9107, 0.7762], ["O", 0.6621, 0.5098, 0.6879], ["Mg", 0.2882, 0.4128, 0.7224], ["Mg", 0.1796, 0.171, 0.6704], ["O", 0.9945, 0.4922, 0.6451], ["O", 0.6559, 0.0173, 0.8111], ["Mg", 0.5709, 0.7086, 0.8867], ["O", 0.8558, 0.0744, 0.8578]]}, "definitions": "The barrier for holes is the channel's valence edge less the insulator's, and that for electrons is the insulator's conduction edge less the channel's. By our own rule, the glass's valence edge passes over one filled level for every 20 anions, which in oxides usually puts it 0.2 to 0.7 eV under the highest, and with nitrogen can put it further. Its conduction edge passes over up to as many empty levels that are spread over fewer than ten atoms.", "run_times": ["r²SCAN and HSE06 on the channel's crystal (8 atoms): 8 s on 16 vCPUs (Intel Xeon).", "melt, quench and vibrations of the glass with PET-MAD, 6 runs (129 atoms): 3,215 to 3,412 s each on 4 vCPUs (AMD EPYC).", "r²SCAN relaxation of the glass in the DFT code, 6 runs (129 atoms): 93 to 545 s each on 16 vCPUs (AMD EPYC, Intel Xeon).", "levels of the glass in the DFT code, once with HSE06 and twice with dielectric-dependent PBE0, 6 runs (129 atoms): 276 to 616 s each on 16 vCPUs (AMD EPYC, Intel Xeon).", "melt and quench of the insulator on the channel with PET-MAD, 10 runs (296 atoms): 680 to 1,750 s each on 16 vCPUs (AMD EPYC, Intel Xeon).", "r²SCAN relaxation of the stack in the DFT code, 10 runs (392 atoms): 143 to 506 s each on 16 vCPUs (AMD EPYC, Intel Xeon)."]}